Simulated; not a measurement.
{"formula": "Sr12Fe8O27", "space_group": "P-1", "property": "band gap", "method": {"name": "HSE06, without phonons or spin–orbit coupling", "program": "dft", "known_error": "In our tests HSE06 and r²SCAN disagreed on which magnets are half-metals, as on Co₂MnSi and Co₂FeSi, and we have no test of one spin's gap against measurement."}, "notes": ["Those differ slightly, which adds to the error of any difference between the runs, and can by itself fail a check.", "HSE06 exaggerates a metal's splitting of the spins, and can make a half-metal of one that really has no such gap, or no moments.", "The calculation keeps the crystal's symmetry, so it could miss a gap that needs orbitals or charges to order, or atoms to pair.", "The remaining notes are on the crystal's structure and ground state.", "r²SCAN+U can choose the wrong magnetic order, or give one to a crystal that really has none."], "caution": "The crystal's structure or ground state is in some doubt; see the notes after the results.", "values": {"band_gap_eV": 0.0, "gap_of_one_spin_eV": 2.31, "sizes_of_the_largest_moments_within_atomic_spheres_μB": {"Fe": 3.67, "O": 0.26}}, "structure": {"cell": {"a": 7.74, "b": 8.645, "c": 10.436, "alpha": 94.73, "beta": 100.7, "gamma": 116.58}, "sites": [["Sr", "2i", 0.0137, 0.3432, 0.366], ["Sr", "2i", 0.113, 0.7423, 0.9999], ["Sr", "2i", 0.2373, 0.1594, 0.634], ["Sr", "2i", 0.2602, 0.84, 0.3627], ["Sr", "2i", 0.3705, 0.2573, 1], ["Sr", "2i", 0.4886, 0.6586, 0.6342], ["Fe", "2i", 0.0714, 0.0481, 0.192], ["Fe", "2i", 0.179, 0.4539, 0.8062], ["Fe", "2i", 0.3239, 0.5501, 0.1937], ["Fe", "2i", 0.4218, 0.948, 0.7932], ["O", "1a", 0, 0, 0], ["O", "2i", 0.0527, 0.1997, 0.8081], ["O", "2i", 0.0717, 0.5474, 0.1914], ["O", "2i", 0.1122, 0.413, 0.6143], ["O", "2i", 0.1418, 0.0965, 0.3834], ["O", "2i", 0.194, 0.9548, 0.8204], ["O", "2i", 0.1958, 0.2955, 0.192], ["O", "2i", 0.2474, 0.4958, 0.0004], ["O", "2i", 0.3133, 0.7154, 0.8219], ["O", "2i", 0.3294, 0.0454, 0.1815], ["O", "2i", 0.3477, 0.8998, 0.6037], ["O", "2i", 0.4006, 0.6042, 0.3856], ["O", "2i", 0.429, 0.4527, 0.8097], ["O", "2i", 0.4475, 0.8047, 0.1788]], "relaxed_in": "r²SCAN+U (U = 2.5 eV on Fe)", "starting_structure": "a calculated one from the Materials Project"}, "ground_state": {"method": "r²SCAN+U", "program": "dft", "energy_above_hull_meV_per_atom": 0, "band_gap_eV": 0.0, "magnetic_order": "ferromagnetic", "kind_of_order_is_decided_in_this_method": false}, "notes_on_the_results": {"notes": ["It is a half-metal in HSE06: the minority spin has a gap of 2.31 eV, with the Fermi level about 1.0 eV above the gap's lower edge.", "In r²SCAN+U it is a half-metal too.", "The remaining notes are on the crystal's structure and ground state.", "The magnetic order is undecided, since the lowest states are too close to rank with confidence.", "The crystal comes out as a metal with its U, which suits insulators: a U favours moments, and an order of charges or orbitals that would open a gap can be missed."]}, "run_times": {"this_property": ["HSE06 single point with band energies (47 atoms, 18 k-points, bands at 14 k-points, spin-polarised): 2.9 min on 32 vCPUs (AMD EPYC).", "PBEsol+U single point, 5 runs (47 atoms, 6 k-points, spin-polarised): 18 to 27 s each on 4 vCPUs, summing to 1.9 min.", "PBEsol+U single point (47 atoms, 6 k-points, spin-polarised): 21 s on 16 vCPUs (AMD EPYC).", "PBEsol+U search for the lowest filling of the orbitals (47 atoms, 6 k-points, spin-polarised, light settings): 26 s on 16 vCPUs (AMD EPYC).", "HSE06 single point with band energies (47 atoms, 18 k-points, bands at 14 k-points, spin-polarised): 28 min on 32 vCPUs (AMD EPYC).", "Together these used 17 vCPU-hours."]}}